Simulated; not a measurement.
{"formula": "SrTi2As2O", "space_group": "P4/mmm", "property": "electric field gradients and quadrupole couplings", "method": {"name": "r²SCAN", "program": "dft", "known_error": "In our tests on 74 crystals, none a known magnet or with a U, 83 quadrupole couplings lay typically 10% from the measured ones, but small ones can be far off, and in four salts with nearly degenerate d orbitals Fe's Mössbauer splittings were mostly 1.6 to 3 times too large."}, "notes": ["The gradients are for atoms at rest. Vzz is the tensor's principal value of largest size. A coupling is the size of eQVzz/h, for the isotope's tabulated quadrupole moment Q (Stone, IAEA, INDC(NDS)-0833, 2021)."], "caution": "Some of these results are doubtful; see the notes after them.", "values": {"sites": {"Sr": {"Vzz_1e21_V_per_m2": 0.53, "asymmetry": 0.04, "isotope": "87Sr", "quadrupole_coupling_size_MHz": 3.93, "highest_NQR_line_MHz": 0.655}, "Ti": {"Vzz_1e21_V_per_m2": 7.48, "asymmetry": 0.07, "isotope": "49Ti", "quadrupole_coupling_size_MHz": 44.7, "highest_NQR_line_MHz": 9.56}, "As": {"Vzz_1e21_V_per_m2": -1.18, "asymmetry": 0.0, "Vzz_axis": "along c", "isotope": "75As", "quadrupole_coupling_size_MHz": 8.86, "highest_NQR_line_MHz": 4.43}, "O": {"Vzz_1e21_V_per_m2": -0.33, "asymmetry": 0.22, "isotope": "17O", "quadrupole_coupling_size_MHz": 0.202, "highest_NQR_line_MHz": 0.06}}}, "structure": {"cell": {"a": 4.015, "c": 7.127}, "sites": [["Sr", "1a", 0, 0, 0], ["Ti", "2e", 0, 0.5, 0.5], ["As", "2h", 0.5, 0.5, 0.2476], ["O", "1b", 0, 0, 0.5]], "relaxed_in": "r²SCAN", "starting_structure": "a calculated one, made by putting other elements into a structure from the Materials Project or the Crystallography Open Database and relaxing it with the learned potential PET-OMat"}, "ground_state": {"method": "r²SCAN", "program": "dft", "energy_above_hull_meV_per_atom": 31, "magnetic_order": "antiferromagnetic"}, "notes_on_the_results": {"notes": ["By Löwdin's projections, As's p orbital along the axis of Vzz holds 1.32 electrons, and the two across it 1.35 each on average. These counts move charge from anions to cations, so they compare only between sites with like neighbours, and to about 0.03 electron. In our tests an imbalance of under 0.2 electron followed the gradient poorly.", "At Sr, Ti and O, a coarser mesh of k-points may change the gradient by up to a quarter, or by 0.04 × 10²¹ V/m² where it is small.", "The gradients are those of the magnetic state, whose order, uneven filling of the orbitals or slight distortion can give a site a gradient or an asymmetry that the structure's symmetry forbids. Where it makes a site's atoms differ, the largest is given. Vzz runs from −1.18 to −0.38 at As. An NQR line leaves out the hyperfine field of that order, which would split it.", "The remaining notes are on the crystal's structure and ground state.", "DFT often gives a metal weak moments that the real one lacks, so this one's may not be real.", "In its magnetic order, a distortion shifts atoms by up to 0.02 Å, which is averaged out in the structure that is given."]}, "run_times": {"this_property": ["r²SCAN single point with electric field gradients, 2 runs (24 atoms, spin-polarised): 33 s (200 k-points) and 54 s (432 k-points) on 16 vCPUs (AMD EPYC).", "r²SCAN single point (24 atoms, 200 k-points, spin-polarised): 37 s on 16 vCPUs (AMD EPYC).", "Together these used 33 vCPU-minutes."]}}